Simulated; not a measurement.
{"formula": "MgIn2S4", "space_group": "Imma", "property": "the elastic constants, and the bulk, shear and Young's moduli", "method": {"name": "small strains, starting from the crystal as relaxed in revTPSS", "program": "VASP 6.6.1", "run_in": "revTPSS", "as_run": ["VASP strained the relaxed crystal, in revTPSS."], "by_quantity": ["elastic constant C₁₁, elastic constant C₁₂, elastic constant C₁₃, elastic constant C₃₃, elastic constant C₄₄, elastic constant C₆₆: revTPSS; in the model cell's axes, which needn't be the real crystal's"], "in_general": "The cell is strained slightly along each independent direction, its atoms are relaxed, and the elastic constants are read from the stresses, in the ground state's own method and magnetic order. The moduli are Hill's means for a dense polycrystal at 0 K. They say how a perfect crystal gives at first, and nothing of when it yields or breaks. Our DFT code, VASP or ABINIT gives the forces and stresses, and our own scripts fit the constants to them. Outside our DFT code they also relax the atoms, and they correct VASP's stress for its cutoff.", "caveats": ["The real crystal is a cubic spinel that is mostly inverse, with Mg and In mixed on the octahedral sites. This is an ordered model of the wholly inverse one, in Imma, whose a and b axes lie at 45° to the cube's."]}, "notes": ["VASP strained the relaxed crystal, in revTPSS."], "values": {"bulk_modulus_in_GPa": 70, "shear_modulus_in_GPa": 26, "Young's_modulus_in_GPa": 69}, "structure": {"cell": {"a": 7.672, "b": 7.596, "c": 10.736}, "sites": [["Mg", "4a", 0, 0, 0], ["In", "4c", 0.25, 0.25, 0.25], ["In", "4e", 0, 0.25, 0.6148], ["S", "8h", 0, 0.0121, 0.2416], ["S", "8i", 0.2275, 0.25, 0.0083]], "relaxed_in": "revTPSS", "starting_structure": "a guess, made by putting its elements into the structure of NiFe2O4 from the Materials Project"}, "notes_on_the_results": {"notes": ["Elastic constants in GPa (atoms relaxed under strains of about 1%, x along a and y in the plane of a and b): C₁₁ = 119, C₁₂ = 36.4, C₁₃ = 61.4, C₂₂ = 108, C₂₃ = 59.7, C₃₃ = 88.6, C₄₄ = 37.9, C₅₅ = 39.9, C₆₆ = 13.8.", "A polycrystal, by Hill's mean: bulk modulus 70.0 GPa, shear modulus 25.8 GPa, Young's modulus 68.8 GPa, Poisson's ratio 0.34."]}, "run_times": {"this_calculation": ["The learned potential PET-OMat, finite-difference Hessian to precondition DFT's relaxation, 7 runs (14 atoms): 8 to 12 s each on 4 vCPUs (AMD EPYC), summing to 80 s.", "VASP, revTPSS relaxation in a fixed cell for the elastic constants, 7 runs (14 atoms, 72 k-points): from 3.6 min (2 steps) to 12 min (4 steps) on 16 vCPUs, summing to 60 min.", "Together these used 16 vCPU-hours."]}}